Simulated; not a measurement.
{"formula": "Na3La3PaS8", "space_group": "R-3m", "property": "electric field gradients and quadrupole couplings", "method": {"name": "r²SCAN+rVV10", "program": "dft", "known_error": "In our tests on 74 crystals, none a known magnet or with a U, 83 quadrupole couplings lay typically 10% from the measured ones, but small ones can be far off, and in four salts with nearly degenerate d orbitals Fe's Mössbauer splittings were mostly 1.6 to 3 times too large."}, "notes": ["The gradients are for atoms at rest. Vzz is the tensor's principal value of largest size. A coupling is the size of eQVzz/h, for the isotope's tabulated quadrupole moment Q (Stone, IAEA, INDC(NDS)-0833, 2021). A site's number counts its element's sites in the structure's order.", "Spin–orbit coupling is left out, which can move the gradients at and beside Pa. In our tests it moved some heavy elements' by next to nothing, and Bi's in Bi₂Se₃ by over half.", "The gradients are those of the magnetic state, whose order, uneven filling of the orbitals or slight distortion can give a site a gradient or an asymmetry that the structure's symmetry forbids. Where it makes a site's atoms differ, the largest is given. An NQR line leaves out the hyperfine field of that order, which would split it.", "The remaining notes are on the crystal's structure and ground state.", "Few compounds of Pa have been made, so a missing competing phase is likelier than usual.", "A partly filled 5f shell has several states in r²SCAN, and a calculation can end in one that is up to 0.1 eV per atom above the lowest, with another gap and another ranking of the magnetic orders.", "r²SCAN puts the filled 5f levels of protactinium too high and the empty ones too low, so the real gap may be much wider than r²SCAN's.", "With spin–orbit coupling a gap in r²SCAN+rVV10 is usually too narrow, so it needn't be nearer the real one than the gap without.", "r²SCAN+rVV10 can choose the wrong magnetic order, or give one to a crystal that really has none."], "caution": "The crystal's structure or ground state is in some doubt; see the notes after the results.", "structure": {"cell": {"a": 8.401, "c": 19.48}, "sites": [["Na", "9d", 0.5, 0, 0.5], ["La", "9e", 0.5, 0, 0], ["Pa", "3a", 0, 0, 0], ["S", "6c", 0, 0, 0.2538], ["S", "18h", 0.1582, 0.8418, 0.0765]], "relaxed_in": "r²SCAN+rVV10", "starting_structure": "a calculated one from the Alexandria database"}, "values": {"sites": {"Na": {"Vzz_1e21_V_per_m2": -0.131, "asymmetry": 0.0, "Vzz_axis": "at 47° to its shortest bond (to S)", "isotope": "23Na", "quadrupole_coupling_size_MHz": 0.329, "highest_NQR_line_MHz": 0.165}, "La": {"Vzz_1e21_V_per_m2": 7.4, "asymmetry": 0.22, "isotope": "139La", "quadrupole_coupling_size_MHz": 36.9, "highest_NQR_line_MHz": 7.86}, "Pa": {"Vzz_1e21_V_per_m2": null}, "S1": {"Vzz_1e21_V_per_m2": 0.34, "asymmetry": 0.0, "isotope": "33S", "quadrupole_coupling_size_MHz": 0.562, "highest_NQR_line_MHz": 0.281}, "S2": {"Vzz_1e21_V_per_m2": -1.29, "asymmetry": 0.11, "isotope": "33S", "quadrupole_coupling_size_MHz": 2.17, "highest_NQR_line_MHz": 1.09}}}, "ground_state": {"method": "r²SCAN+rVV10", "program": "dft", "energy_above_hull_meV_per_atom": 50, "magnetic_order": "ferromagnetic", "kind_of_order_is_decided_in_this_method": false}, "notes_on_the_results": {"notes": ["In 10²¹ V/m², Vzz comes out as +13.9 (asymmetry 0.00) at Pa. That isn't given as a value, since the f shell may be partly filled, and this calculation can't be relied on for which of its orbitals are filled.", "Among the atoms of Na, Vzz lies along 3 different directions.", "The remaining notes are on the crystal's structure and ground state.", "The ground state's moments on protactinium are the spins alone, without the orbital moments that spin–orbit coupling brings. The real moments on protactinium, and their order, may be quite different, or they may vanish.", "The magnetic order is undecided, since the lowest states are too close to rank with confidence. The spins lie 8.1 Å or more apart and hardly couple, so they would be paramagnetic at all but the lowest temperatures.", "The gap depends on the order: in r²SCAN+rVV10 and on the same k-points, another state, with opposed spins and no net moment, has a gap that is 0.06 eV wider."]}, "run_times": {"this_property": ["r²SCAN+rVV10 single point with electric field gradients (15 atoms, 128 k-points, spin-polarised): 47 s on 16 vCPUs (Intel Xeon)."]}}